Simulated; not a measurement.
{"film": "Al3Ta", "face": "Al₃Ta(110)", "precursor": "TaCp(CO)4", "co_reactants": ["AlCl3", "H2"], "abbreviations": {"CpH": "cyclopentadiene, C5H6", "Cp": "cyclopentadienyl, C5H5"}, "about": "A calculated cycle of thermal atomic layer deposition (ALD), in growth on one face of the film itself, so it says nothing of nucleation on another material. Its values are calculated, and use a measurement only where they say so. The precursor and the process may never have been tried, and volatility wasn't calculated. * marks an adsorbed species, (g) a gas and (s) a solid. Formulas show which atoms are joined, and no multiple bonds.", "caveat": "In rev-vdW-DF2's tests of this slab with Cl, CO and an adatom, a finer k-mesh than the energies' moved an energy of adsorption by up to 0.01 eV (0.7%), a wider cell (where the site was the same) by 0.01 eV (0.6%), and more held layers by 0.04 eV (2.3%), where the percentages are of those energies' mean size.", "series": ["Thermal ALD on Al₃Ta(110) with AlCl3 and then H2, in which the metal's precursor changes", "Thermal ALD on Al₃Ta(110) from TaCp(CO)4, in which the co-reactant changes", "Thermal ALD from TaCp(CO)4 and AlCl3 and then H2, in which the film or its face changes"], "conditions": "TaCp(CO)4 at 10 Pa for 2 s, then AlCl3 at 100 Pa for 10 s, then H2 at 100 Pa for 10 s, each followed by 5 s in vacuum. Single AlCl3 units are in equilibrium with larger molecules, which are taken to land as such units with no barrier.", "method": {"slab": "The slab was cut from the crystal at rev-vdW-DF2's lattice (a = 3.846, c = 8.550 Å), and is 8.1 Å thick, with its lowest 57% of atoms held and Al outermost. In rev-vdW-DF2 it had the lowest surface energy of 23 endings of 9 low-index faces that aren't polar, each in its smallest cell, at chemical potentials midway between those of the film's equilibria with its two neighbouring solids.", "dft": "Plane-wave PAW DFT in our DFT code. Each adsorbed fragment and each step was calculated alone on a slab about 11 to 14 Å wide. Learned potentials proposed poses and paths, and rev-vdW-DF2 gave the structures and the adsorbates' harmonic vibrations. r²SCAN+rVV10, optB88-vdW and RPBE are single points on those. optB88-vdW is close kin to rev-vdW-DF2, so their agreement shows little. RPBE has no dispersion, and can leave a molecule unbound on those structures, which acts as a false barrier to its landing, so its kinetics means little for bulky precursors.", "network": "The steps were listed by rule: the loss of each ligand, the scissions of small fragments, chosen transfers of H and of ligands, and the ways to volatile products. A step outside that list may be faster. A metal complex or silane that any of our cycles doses is taken only in the pose in which it lands, even where a step makes it on the face. Some have a form that is lower by 0.2 to about 2 eV, so such a step can be far too slow. A larger ligand breaks down only by the one or two routes that a rough search with the learned potential PET-MAD found easiest, and takes H in one order. That choice matters: for one Ru precursor, adding other cycles' carbon fragments cut the growth 7 to 600 times, and the precursor's own deposition thousands of times. The co-reactant by itself runs on all this cycle's steps, which depend on the precursor's ligands, so its own deposit, and whether growth counts as self-limited, can differ greatly between cycles on one face.", "rates": "Harmonic transition-state theory, on the adsorbates' own modes less a saddle's lowest, with those under 50 cm⁻¹ raised to that, and ideal gases with their full entropy. There's no tunnelling, and equivalent paths count once. Diffusion and a molecule's landing in its adsorbed state are assumed to have no barrier. An atom joins or leaves a solid, with no barrier, as a bare adatom. On a flat face a lone one usually lies well above the solid, so the last ligand may leave more easily at a real step or island. A metal atom can also do so with one of the face's O, as at a kink, and in a further run with one halogen. Either can give etching, which may or may not be real. Where DFT's layers of a compound film's own elements, or of Al or Zn, gather into islands, atoms also pass straight between those and the solids, which can speed etching as well as growth, though a step's values are a lone adatom's. Other atoms first have to leave theirs.", "simulation": "Our own mean-field rate equations, with 15 sites a nm² and nothing fitted to measurements, ran from the clean face for up to 100 cycles. Residues can go on building up for thousands, so even a growth that isn't marked as still changing may later fall, or stop. By-products never return, one with a metal, Si or B but no C or H leaves no faster than its vapour pressure in that functional allows (where it isn't also a reactant, and the calculated solids and 100 Pa of O2 can make it up; RPBE's is often many powers of ten above the others', and can give false etching), and the face keeps its structure. In a cycle, residues stay on top and block the face, and a solid that their chemical potentials favour is only noted. The precursor was also run by itself, on the steps that all its cycles on this face share, and once more with its metal's carbides, nitrides, oxides and phosphides free to grow and one atomic layer of the film within reach. Any carbon of its own can also become graphite, with no barrier, in a third such run, and in no other. In those three its own O, and its N except on a nitride, are crowded as its other fragments are. No other solid has a surface of its own, so the model can miss the growth of an oxide that ends a real window. The cycles ended sooner only where they repeated exactly, or were very slow to integrate. Any others are marked as still changing if their deposit varied by over 5% plus 0.005 atoms a nm² in the last 30, unless they swing. A swing's mean can depend on the time steps. The metal and each calculated compound of the film's two elements can grow, with no barrier to nucleation or to mixing, though a bare metal atom reaches a compound only through its pure solid, and one atomic layer of the earlier film can react in each cycle, or in the whole of a reactant's run by itself. Many windows rest on that depth. Bare foreign adatoms that are under 1e-20 a site name no solid, unless the face also holds islands of them, or bare carbon chains.", "crowding": "A fragment's binding weakens as in DFT's layers of it, or of one with the same two or more atoms other than H, and steeply beyond the densest, which a small cell can make too sharp for a large ligand. Any other, and NH3, is raised by the layer's spreading pressure times its van der Waals footprint, and if it's volatile by at most its binding. Any attraction in DFT's layers is left out, unless single atoms gather into islands. A gas with a calculated vapour pressure counts as volatile above 1e-4 Pa, a sharp switch that can itself start or stop the growth. Only this cycle's own layers lend their curves, so another cycle on this face may crowd the same fragment differently. A molecule that may lie on top of the layer takes almost no room, so one that evaporates slowly can pile up past a layer. A metal complex's saddle is raised as its reactants are, and any other by the mean of its two sides. There are no hydrogen bonds between unlike species, so NH3 and H2O are hindered too much. In 5678 of our rev-vdW-DF2 calculations of a fragment or a saddle in a layer of another, made after this rule was chosen, the mean rise was 0.52 eV, and 0.80 eV by this rule, whose mean error was 0.50 eV (77% of the rises' mean size). 40% of those layers were of O, CO, Cl or F, and 75% on pure metals. A full layer can jam, since a step's products need their whole size in it, which can give a false lack of growth. Growth can be very sensitive to those sizes: making one residue 7% smaller cut one cycle's a hundredfold, and giving fragments that differ only in H their own sizes, in place of one, moved some onsets by over 200 K, in several functionals alike. The model also assumes that H crowds only H, that bare metal atoms crowd only each other, that a co-reactant's own O, N, halogen, Si, B, Al or Zn species crowd only each other (but for O beside a halide or oxide precursor), and that all the rest crowd each other. In DFT's layers those groups do crowd each other. The assumption stands in for a real layer's defects and for reactions on top of it, so the groups' amounts can add up to more than a real face holds. One further run has a single group. Where a layer was calculated in two cells, and its lone fragment binds more strongly in the wider one than in the narrower, that gain is left out, as is any smaller repulsion."}, "checks_against_measurements": ["This model missed our pass mark against published processes (70% of each outcome right, and temperatures within 50 K, better than guessing their median and 75% in order). So did an earlier version, whose cases guided its changes. It ran at its own doses, on flat faces, and is fitted to no case, but wasn't built blind to any. Growth counted, self-limited or not, at any temperature that the paper tried, unless one foreign solid stayed favoured. The figures are rev-vdW-DF2's. Its new cases are too few for a pass. Of 6 processes that grew the metal, it grew it in 3, but all of those are just old cases with one more dose. In 6 that grew an oxide or a nitride, it grew no metal, but nothing else either. For 7 precursors, its temperatures of decomposition were a mean 219 K from the published ones (42% of the absolute temperature; +162 K with its sign), or 120 K (23%; +40 K) if their carbon can become graphite, against 85 K for guessing their median. Many of the published ones are only upper bounds, and one is disputed. On the old cases, which are no test of the changes, it grew the metal in 19 of the 24 that did (RPBE in 4, and rev-vdW-DF2 in 2 if every adsorbate crowds every other), and wrongly in 3 of the 11 that didn't. It was off by 78 K (16%; +58 K) in 18 lowest reported temperatures of growth, against 47 K for guessing, and by 267 K (50%; +255 K) in 8 of decomposition, or 126 K (24%; +37 K) with graphite, against 86 K. Temperatures outside 50 to 650 °C count as those ends, and without graphite 9 of the 15 precursors didn't decompose below 650 °C. Most of the processes that grew the metal burn the ligands of Ru, Rh or Ir, and none confirms the model's growth from a chloride, or of a silicide or an aluminide.", "Against the tabulated enthalpies of 26 whole reactions of 12 precursors (halides, carbonyls and RuO₄), for each molecule of precursor, the mean absolute error was 1.57 eV (47% of the mean size) in rev-vdW-DF2, 1.59 (47%) in r²SCAN+rVV10, 1.94 (57%) in optB88-vdW and 1.76 (52%) in RPBE. Every one was too far uphill in every method, so the methods' spread doesn't show this error. VASP repeated three of them in all but RPBE, and was a further 0.05 to 0.36 eV uphill (2% to 13% of the error). In rev-vdW-DF2, 93 differences between them of over 0.3 eV (5.1 on average) were 15% off, and 95% had the right sign. So rev-vdW-DF2 missed our pass mark (0.5 eV and 15%). For 3 that burn two precursors' ligands, the mean absolute error was 5.53 eV (8.9% of the mean size) in rev-vdW-DF2, 4.46 (7.1%) in r²SCAN+rVV10, 5.67 (9.1%) in optB88-vdW and 4.88 (7.8%) in RPBE. So rev-vdW-DF2 missed our pass mark (the same).", "Against 15 barriers of small molecules on Ru, Rh, Ir and NiAl, derived from measurements (three are those of functionals that match molecular beams, one of them RPBE), the mean absolute error was 0.41 eV (46% of the mean size) in rev-vdW-DF2, 0.50 (55%) in r²SCAN+rVV10, 0.35 (39%) in optB88-vdW and 0.16 (18%) in RPBE. On average rev-vdW-DF2 put the 7 from the gas 0.56 eV (77%) too low, the 5 splittings on the surface 0.29 eV (31%) too low and the 3 recombinations 0.28 eV (22%) too high. In rev-vdW-DF2, 29 differences between them of over 0.2 eV (0.87 on average) were 58% off, and 86% had the right sign. So rev-vdW-DF2 missed our pass mark (0.2 eV and 25%, with differences under 50% off and 85% right in sign). RPBE met it. Trends between faces are barely tested. No measured case had a halogen, a precursor or a large ligand, or was on Mo or a silicide.", "Against 9 binding energies of H, O and small molecules on Ru, Rh and Ir, derived from measurements, the mean absolute error was 0.33 eV (29% of the mean size) in rev-vdW-DF2, 0.49 (43%) in r²SCAN+rVV10, 0.33 (29%) in optB88-vdW and 0.29 (25%) in RPBE. In rev-vdW-DF2, all of them were too strong. RPBE's error is mostly that of NH₃ and two alkanes, which it binds too weakly or not at all. In rev-vdW-DF2, 7 differences between them of over 0.2 eV (0.61 on average) were 25% off, and 100% had the right sign. So rev-vdW-DF2 missed our pass mark (0.2 eV and 25%, with differences under 50% off and 85% right in sign). Trends between faces are barely tested. No measured case had a halogen, a precursor or a large ligand, or was on Mo or a compound."], "this_network": {"fragments": 91, "steps": {"with a saddle": 119, "with no saddle on their lowest proposed path": 2, "with an estimated top": 6, "dropped, since a fragment of theirs falls apart by itself": 2}, "layers": 16}, "how_steps_are_given": "Each functional's list is the reaction energy and the barrier (electronic, in eV), and log10 of the rate constant per second at 200, 300 and 400 °C. All are for the bare face, and count from reactants that lie apart, so crowding changes them. A rate is the constant times each reactant's coverage, and a landing's is for one site at its dose's pressure. The bonds and the prefactor are rev-vdW-DF2's, and the prefactor goes with the electronic barrier at 300 °C. The lists of fastest steps rank only scissions, chosen transfers and desorption, and not additions or most other reverse steps, which may be faster.", "cycle": {"simulation": "rev-vdW-DF2's at 400 °C", "outcome": "no growth of Al3Ta, with solid TaC favoured", "route": "A closed route for one unit of film, which doesn't run at any useful rate. It's pieced together from the commonest steps in any of that simulation's cycles, with a preference for taking up a co-reactant and for ordinary by-products.", "net": {"reaction": "TaCp(CO)4(g) + 3/2 [AlCl3]2(g) + 5 H2(g) → Al3Ta(s) + CpH(g) + 4 CO(g) + 9 HCl(g)", "electronic energy, and free energy at 200, 300 and 400 °C with each gas at 1 bar, in eV": {"rev-vdW-DF2": [13.67, 8.88, 7.93, 6.99], "r²SCAN+rVV10": [14.28, 9.5, 8.54, 7.6], "optB88-vdW": [14.51, 9.72, 8.77, 7.83], "RPBE": [12.17, 7.38, 6.43, 5.49]}, "agreement": "The functionals agree on the sign at 300 °C, where they differ by up to 2.34 eV, or 30% of its mean size.", "by_other_methods": {"about": "Enthalpy at 298 K, partly from measurement. The gases and the solid's free atoms are in each method, in Gaussians, with rev-vdW-DF2's vibrations. The atoms condense by their elements' measured enthalpies of sublimation (CRC Handbook, 2000), and a compound forms from its elements in rev-vdW-DF2. It has no spin–orbit coupling, whose lowering of a heavy atom would put deposition further downhill. No rate or simulation uses it. Against the tabulated enthalpies of 12 reductions of gaseous halides and oxides by H₂, the mean absolute error was 0.46 eV (20% of the mean size) in ωB97M-V, 0.55 (23%) in ωB97M(2) and 0.35 (15%) in CCSD(T). So ωB97M-V missed our pass mark (0.5 eV and 15%). On the 26 reactions by which the slabs' methods were checked, the mean absolute error was 0.72 eV (21% of the mean size) in ωB97M-V, 0.85 (25%) in ωB97M(2) and 0.32 (9.4%) in CCSD(T). On the 3 that burn ligands, the mean absolute error was 1.68 eV (2.7% of the mean size) in ωB97M-V, 1.68 (2.7%) in ωB97M(2) and 0.32 (2.1%) in CCSD(T) (on the 1 that gave a value). No scored case had Rh or Ir.", "enthalpy_at_25_°C_eV": {"CCSD(T)": 12.51, "ωB97M-V": 12.27, "ωB97M(2)": 13.06}}}, "doses": [{"dose": "TaCp(CO)4", "sum": "TaCp(CO)4(g) + Ta(Cp)* → Ta(s) + Ta(cyclo[CCHCHCHCH])* + CpH(g) + 4 CO(g)", "steps": [{"step": "TaCp(CO)4(g) → TaCp(CO)4*", "rev-vdW-DF2": [-0.85, 0.0, 3.6, 3.6, 3.6], "r²SCAN+rVV10": [-0.93, 0.0, 3.6, 3.6, 3.6], "optB88-vdW": [-0.89, 0.0, 3.6, 3.6, 3.6], "RPBE": [1.12, 1.12, -14.2, -12.0, -10.4]}, {"step": "TaCp(CO)4* → Ta(CO)4* + (Cp)*", "rev-vdW-DF2": [-1.1, 0.75, 6.0, 7.3, 8.3], "r²SCAN+rVV10": [-1.06, 0.91, 4.3, 5.9, 7.1], "optB88-vdW": [-1.07, 0.64, 7.3, 8.3, 9.1], "RPBE": [-1.45, 0.57, 8.0, 9.0, 9.6], "bonds_at_the_saddle": "Ta–C 2.61 Å", "log10_prefactor": 13.9}, {"step": "Ta(CO)4* → Ta(CO)3* + CO*", "rev-vdW-DF2": [0.18, 0.49, 7.9, 8.9, 9.5], "r²SCAN+rVV10": [0.28, 0.59, 6.8, 8.0, 8.7], "optB88-vdW": [0.18, 0.49, 7.9, 8.8, 9.5], "RPBE": [-0.08, 0.38, 9.1, 9.8, 10.4], "bonds_at_the_saddle": "Ta–C 2.32 Å", "log10_prefactor": 13.1}, {"step": "Ta(Cp)* → Ta(cyclo[CCHCHCHCH])* + H*", "rev-vdW-DF2": [0.81, 1.74, -4.2, -1.2, 0.8], "r²SCAN+rVV10": [0.97, 1.92, -6.0, -2.8, -0.5], "optB88-vdW": [0.79, 1.8, -4.7, -1.7, 0.4], "RPBE": [1.0, 1.95, -6.4, -3.0, -0.7], "bonds_at_the_saddle": "C–H 1.58 Å", "log10_prefactor": 14.1}, {"step": "Ta(CO)3* → Ta(CO)2* + CO*", "rev-vdW-DF2": [0.88, 1.48, -2.8, -0.1, 1.8], "r²SCAN+rVV10": [1.07, 1.56, -3.7, -0.8, 1.2], "optB88-vdW": [0.9, 1.52, -3.2, -0.4, 1.5], "RPBE": [1.03, 1.57, -3.8, -0.9, 1.1], "bonds_at_the_saddle": "Ta–C 3.12 Å", "log10_prefactor": 12.9}, {"step": "(Cp)* + H* → CpH*", "rev-vdW-DF2": [0.12, 0.69, 5.7, 7.0, 7.9], "r²SCAN+rVV10": [0.15, 0.69, 5.8, 7.0, 7.9], "optB88-vdW": [0.12, 0.79, 4.7, 6.1, 7.1], "RPBE": [0.13, 0.79, 4.7, 6.1, 7.2], "bonds_at_the_saddle": "C–H 1.41 Å", "log10_prefactor": 13.1}, {"step": "CpH* → CpH(g)", "rev-vdW-DF2": [0.91, 0.91, 8.3, 9.8, 10.9], "r²SCAN+rVV10": [0.89, 0.89, 8.5, 10.0, 11.0], "optB88-vdW": [0.96, 0.96, 7.7, 9.4, 10.5], "RPBE": [0.06, 0.06, 13.0, 13.1, 13.1], "log10_prefactor": 17.8}, {"step": "Ta(CO)2* → Ta(CO)* + CO*", "rev-vdW-DF2": [0.92, 1.43, -2.5, 0.2, 2.0], "r²SCAN+rVV10": [1.0, 1.53, -3.5, -0.7, 1.3], "optB88-vdW": [0.98, 1.43, -2.4, 0.2, 2.1], "RPBE": [1.22, 1.44, -2.5, 0.1, 2.0], "bonds_at_the_saddle": "Ta–C 3.31 Å", "log10_prefactor": 12.8}, {"step": "Ta(CO)* → Ta* + CO*", "rev-vdW-DF2": [1.26, 1.64, -3.4, -0.3, 1.8], "r²SCAN+rVV10": [1.44, 1.82, -5.3, -1.9, 0.5], "optB88-vdW": [1.28, 1.6, -3.0, 0.0, 2.1], "RPBE": [1.19, 1.45, -1.3, 1.4, 3.3], "bonds_at_the_saddle": "Ta–C 3.27 Å", "log10_prefactor": 14.1}, {"step": "CO* → CO(g)", "times": "4", "rev-vdW-DF2": [0.96, 0.96, 6.3, 7.9, 9.0], "r²SCAN+rVV10": [0.94, 0.94, 6.5, 8.1, 9.2], "optB88-vdW": [0.9, 0.9, 6.9, 8.4, 9.5], "RPBE": [0.51, 0.51, 11.1, 11.9, 12.4], "log10_prefactor": 16.4}, {"step": "Ta* → Ta(s)", "reaction_energy_eV": {"rev-vdW-DF2": -2.2, "r²SCAN+rVV10": -2.41, "optB88-vdW": -2.14, "RPBE": -2.03}}]}, {"dose": "AlCl3", "sum": "Ta(s) + 3/2 [AlCl3]2(g) → Al3Ta(s) + 9 Cl*", "steps": [{"step": "[AlCl3]2(g) → 2 AlCl3*", "times": "3/2", "rev-vdW-DF2": [-3.37, 0.0, 4.6, 3.9, 2.5], "r²SCAN+rVV10": [-3.44, 0.0, 4.7, 4.5, 3.7], "optB88-vdW": [-3.31, 0.0, 4.7, 4.1, 2.8], "RPBE": [-1.99, 0.0, 2.6, 1.1, 0.0]}, {"step": "AlCl3* → AlCl2* + Cl*", "times": "3", "rev-vdW-DF2": [0.48, 0.54, 7.5, 8.5, 9.2], "r²SCAN+rVV10": [0.56, 0.63, 6.5, 7.7, 8.5], "optB88-vdW": [0.5, 0.54, 7.5, 8.5, 9.2], "RPBE": [0.39, 0.44, 8.5, 9.3, 9.9], "bonds_at_the_saddle": "Al–Cl 5.23 Å", "log10_prefactor": 13.2}, {"step": "AlCl2* → AlCl* + Cl*", "times": "3", "rev-vdW-DF2": [0.51, 0.51, 7.3, 8.2, 8.9], "r²SCAN+rVV10": [0.61, 0.61, 6.5, 7.7, 8.4], "optB88-vdW": [0.49, 0.49, 7.4, 8.3, 8.9], "RPBE": [0.45, 0.48, 7.5, 8.4, 9.0], "bonds_at_the_saddle": "Al–Cl 3.12 Å", "log10_prefactor": 12.7}, {"step": "AlCl* → Al* + Cl*", "times": "3", "rev-vdW-DF2": [-0.28, 0.15, 11.1, 11.4, 11.6], "r²SCAN+rVV10": [-0.22, 0.24, 10.2, 10.6, 10.9], "optB88-vdW": [-0.26, 0.16, 11.0, 11.3, 11.5], "RPBE": [-0.26, 0.11, 11.5, 11.7, 11.9], "bonds_at_the_saddle": "Al–Cl 2.26 Å", "log10_prefactor": 12.7}, {"step": "2 Ta(s) + Al* → Ta2Al(s)", "times": "1/2", "reaction_energy_eV": {"rev-vdW-DF2": -0.96, "r²SCAN+rVV10": -1.23, "optB88-vdW": -0.92, "RPBE": -1.01}}, {"step": "1/5 Ta2Al(s) + Al* → 2/5 Al3Ta(s)", "times": "5/2", "reaction_energy_eV": {"rev-vdW-DF2": -0.61, "r²SCAN+rVV10": -0.75, "optB88-vdW": -0.59, "RPBE": -0.6}}]}, {"dose": "H2", "sum": "Ta(cyclo[CCHCHCHCH])* + 5 H2(g) + 9 Cl* → Ta(Cp)* + 9 HCl(g)", "steps": [{"step": "H2(g) → H2*", "times": "5", "rev-vdW-DF2": [-0.06, 0.0, 5.8, 5.7, 5.7], "r²SCAN+rVV10": [-0.05, 0.0, 5.8, 5.7, 5.7], "optB88-vdW": [-0.07, 0.0, 5.8, 5.7, 5.7], "RPBE": [0.01, 0.01, 5.8, 5.7, 5.7]}, {"step": "H2* → 2 H*", "times": "5", "rev-vdW-DF2": [0.18, 1.0, 0.3, 1.9, 3.0], "r²SCAN+rVV10": [0.15, 1.01, 0.1, 1.8, 3.0], "optB88-vdW": [0.17, 1.03, -0.1, 1.6, 2.8], "RPBE": [0.28, 1.08, -0.6, 1.2, 2.5], "bonds_at_the_saddle": "H–H 1.22 Å", "log10_prefactor": 10.7}, {"step": "Ta(cyclo[CCHCHCHCH])* + H* → Ta(Cp)*", "rev-vdW-DF2": [-0.81, 0.94, 3.4, 5.2, 6.4], "r²SCAN+rVV10": [-0.97, 0.95, 3.3, 5.0, 6.3], "optB88-vdW": [-0.79, 1.01, 2.6, 4.5, 5.8], "RPBE": [-1.0, 0.95, 3.3, 5.0, 6.3], "bonds_at_the_saddle": "C–H 1.58 Å", "log10_prefactor": 13.4}, {"step": "Cl* + H* → HCl*", "times": "9", "rev-vdW-DF2": [1.28, 1.43, -1.0, 1.6, 3.4], "r²SCAN+rVV10": [1.33, 1.48, -1.6, 1.1, 3.0], "optB88-vdW": [1.34, 1.52, -2.0, 0.7, 2.7], "RPBE": [1.14, 1.4, -0.7, 1.8, 3.6], "bonds_at_the_saddle": "Cl–H 1.48 Å", "log10_prefactor": 14.1}, {"step": "HCl* → HCl(g)", "times": "9", "rev-vdW-DF2": [0.28, 0.28, 11.2, 11.6, 11.9], "r²SCAN+rVV10": [0.27, 0.27, 11.3, 11.7, 11.9], "optB88-vdW": [0.3, 0.3, 11.0, 11.4, 11.7], "RPBE": [0.05, 0.05, 13.0, 13.1, 13.1], "log10_prefactor": 14.1}]}]}, "competing_reactions": {"fastest_steps_of_each_reactant_and_ligand": {"TaCp(CO)4*": [{"step": "TaCp(CO)4* → TaCp(CO)4(g)", "rev-vdW-DF2": [0.85, 0.85, 9.7, 11.2, 12.3], "r²SCAN+rVV10": [0.93, 0.93, 8.9, 10.6, 11.7], "optB88-vdW": [0.89, 0.89, 9.3, 10.9, 12.0], "RPBE": [-1.12, 0.0, 13.0, 13.1, 13.1], "log10_prefactor": 18.7}, {"step": "TaCp(CO)4* → TaCp(CO)3* + CO*", "rev-vdW-DF2": [-1.1, 0.27, 8.8, 9.3, 9.6], "r²SCAN+rVV10": [-1.11, 0.28, 8.7, 9.2, 9.5], "optB88-vdW": [-1.07, 0.21, 9.4, 9.8, 10.0], "RPBE": [-1.16, 0.24, 9.1, 9.5, 9.8], "bonds_at_the_saddle": "Ta–C 3.09 Å", "log10_prefactor": 11.7}, {"step": "TaCp(CO)4* → Ta(CO)4* + (Cp)*", "values": "as above"}], "AlCl3*": [{"step": "AlCl3* → AlCl2* + Cl*", "values": "as above"}, {"step": "AlCl3* → AlCl3(g)", "rev-vdW-DF2": [2.32, 2.32, -7.3, -3.2, -0.4], "r²SCAN+rVV10": [2.44, 2.44, -8.6, -4.3, -1.3], "optB88-vdW": [2.3, 2.3, -7.2, -3.1, -0.3], "RPBE": [1.45, 1.45, 1.9, 4.4, 6.1], "log10_prefactor": 17.1}], "H2*": [{"step": "H2* → H2(g)", "rev-vdW-DF2": [0.06, 0.06, 11.6, 11.5, 11.5], "r²SCAN+rVV10": [0.05, 0.05, 11.6, 11.5, 11.5], "optB88-vdW": [0.07, 0.07, 11.5, 11.4, 11.4], "RPBE": [-0.01, 0.0, 12.3, 12.1, 12.0], "log10_prefactor": 12.0}, {"step": "H2* → 2 H*", "values": "as above"}], "(Cp)*": [{"step": "(Cp)* → cyclo[CCHCHCHCH]* + H*", "rev-vdW-DF2": [0.9, 1.55, -2.2, 0.4, 2.2], "r²SCAN+rVV10": [0.96, 1.54, -2.1, 0.5, 2.3], "optB88-vdW": [0.85, 1.66, -3.4, -0.6, 1.4], "RPBE": [0.92, 1.75, -4.3, -1.4, 0.7], "bonds_at_the_saddle": "C–H 1.59 Å", "log10_prefactor": 14.0}], "CO*": [{"step": "CO* → CO(g)", "values": "as above"}, {"step": "CO* → C* + O*", "rev-vdW-DF2": [-0.78, 0.78, 4.2, 5.5, 6.5], "r²SCAN+rVV10": [-0.87, 0.84, 3.4, 4.9, 6.0], "optB88-vdW": [-0.95, 0.67, 5.3, 6.5, 7.3], "RPBE": [-0.39, 1.1, 0.7, 2.7, 4.0], "bonds_at_the_saddle": "C–O 1.84 Å", "log10_prefactor": 12.3}]}, "the_precursor_alone": {"about": "One dose and purge of the precursor on the clean face at 400 °C, in rev-vdW-DF2's simulation.", "gases_given_off_less_taken_up_per_nm2": {"CO(g)": 12, "TaCp(CO)4(g)": -2.9, "H2(g)": 0.4, "CpH(g)": 0.028}, "left_on_each_nm2": {"Ta(Cp)*": 2.0, "Ta(cyclo[CCHCHCHCH])*": 0.84, "Al*": 0.29}, "one_of_its_routes": "TaCp(CO)4(g) → Ta(Cp)* + 4 CO(g)", "steps": [{"step": "TaCp(CO)4(g) → TaCp(CO)4*", "values": "as above"}, {"step": "TaCp(CO)4* → TaCp(CO)3* + CO*", "values": "as above"}, {"step": "TaCp(CO)3* → TaCp(CO)2* + CO*", "rev-vdW-DF2": [-0.15, 1.15, 1.1, 3.2, 4.7], "r²SCAN+rVV10": [-0.13, 1.31, -0.6, 1.9, 3.6], "optB88-vdW": [-0.07, 1.18, 0.8, 3.0, 4.6], "RPBE": [-0.27, 0.95, 3.3, 5.0, 6.3], "bonds_at_the_saddle": "Ta–C 2.27 Å", "log10_prefactor": 13.4}, {"step": "TaCp(CO)2* → TaCp(CO)* + CO*", "rev-vdW-DF2": [0.16, 0.55, 7.2, 8.2, 8.9], "r²SCAN+rVV10": [0.23, 0.57, 6.9, 8.0, 8.7], "optB88-vdW": [0.23, 0.6, 6.7, 7.8, 8.5], "RPBE": [0.3, 0.73, 5.3, 6.6, 7.6], "bonds_at_the_saddle": "Ta–C 2.52 Å", "log10_prefactor": 13.0}, {"step": "TaCp(CO)* → Ta(Cp)* + CO*", "rev-vdW-DF2": [1.15, 1.67, -4.4, -1.3, 0.9], "r²SCAN+rVV10": [1.24, 1.86, -6.3, -2.9, -0.4], "optB88-vdW": [1.17, 1.68, -4.4, -1.3, 0.9], "RPBE": [0.85, 1.67, -4.3, -1.2, 1.0], "bonds_at_the_saddle": "Ta–O 2.76 Å", "log10_prefactor": 13.5}, {"step": "CO* → CO(g)", "times": "4", "values": "as above"}]}, "by_thermodynamics": {"about": "Each reactant's most favourable overall reaction by itself or with the film, whatever its rate, among the calculated solids and this network's gases, by rev-vdW-DF2's free energy at 300 °C.", "TaCp(CO)4": {"reaction": "40/13 Al3Ta(s) + TaCp(CO)4(g) → 4/3 Al2O3(s) + 1.641 Al4C3(s) + 53/13 TaC(s) + 5/2 H2(g)", "electronic energy, and free energy at 200, 300 and 400 °C with each gas at 1 bar, in eV": {"rev-vdW-DF2": [-19.37, -19.75, -19.68, -19.61], "r²SCAN+rVV10": [-20.83, -21.21, -21.14, -21.07], "optB88-vdW": [-20.74, -21.12, -21.04, -20.98], "RPBE": [-13.21, -13.59, -13.51, -13.45]}, "agreement": "The functionals agree on the sign at 300 °C, where they differ by up to 7.63 eV, or 40% of its mean size."}, "AlCl3": {"reaction": "AlCl3(g) → 1/2 [AlCl3]2(g)", "electronic energy, and free energy at 200, 300 and 400 °C with each gas at 1 bar, in eV": {"rev-vdW-DF2": [-0.63, -0.22, -0.14, -0.06], "r²SCAN+rVV10": [-0.72, -0.3, -0.23, -0.15], "optB88-vdW": [-0.65, -0.24, -0.16, -0.08], "RPBE": [-0.46, -0.05, 0.03, 0.11]}, "agreement": "The functionals disagree on the sign at 300 °C, where they differ by up to 0.26 eV, or 186% of its mean size."}, "H2": "none"}, "decomposition_in_the_gas": {"method": "Single points in Gaussian bases in our DFT code, on PBE0-D3(BJ) structures, for the single steps that a search with the learned potential OrbMol-v2 found likeliest. Saddles have transition-state theory's rates, and bonds that break without one a ceiling, from rejoining at every collision. The rates are for 10 Pa of the vapour in 100 Pa of N2, and are forward ones alone, so less is lost where the products rejoin. Surfaces, chains and routes of several steps aren't counted, and can be far faster. Against 5 measured rates of silanes' and aluminium alkyls' eliminations at high pressure, the rates were off by a mean factor of 18.1 in ωB97M-V, 19.8 in PBE0-D3(BJ) and 86.0 in r²SCAN-D4. As free-energy barriers, in ωB97M-V, 8 differences between them of over 0.2 eV (0.68 on average) were 29% off, and 100% had the right sign. So ωB97M-V missed our pass mark (tenfold, with differences under 50% off and 85% right in sign). No transition metal's rate was checked, nor the slowing at low pressure. These rates aren't in the simulation.", "TaCp(CO)4": {"fastest_at_400_°C": "TaCp(CO)4 → TaCp(CO)3 + CO", "doubts": ["Some of these results are doubtful; see the notes after them."], "log10 of a ceiling on the calculated channels' forward rate per second at 200, 300 and 400 °C": {"ωB97M-V": [-0.8, 2.6, 4.9], "PBE0-D3(BJ)": [-5.3, -1.1, 1.8], "r²SCAN-D4": [-6.6, -2.2, 0.9], "ωB97M(2)": [-4.7, -0.6, 2.2], "CCSD(T)": [-3.4, 0.5, 3.1]}, "notes_on_the_results": {"doubts": ["The fastest channel, TaCp(CO)4 → TaCp(CO)3 + CO, needs a change of spin, so its real rate may be lower by many powers of ten."]}}, "AlCl3": {"fastest_at_400_°C": "AlCl3 → AlCl2 + Cl", "log10 of a ceiling on the calculated channels' forward rate per second at 200, 300 and 400 °C": {"ωB97M-V": [-40.4, -30.4, -24.0], "PBE0-D3(BJ)": [-38.6, -28.8, -22.6], "r²SCAN-D4": [-38.8, -29.1, -22.9], "ωB97M(2)": [-39.3, -29.6, -23.4], "CCSD(T)": [-39.3, -29.6, -23.4]}, "notes_on_the_results": {"doubts": ["The splitting of Al2Cl6 isn't counted as decomposition. In ωB97M-V, 0.134% of the formula units in 10 Pa are single AlCl3 at 100 °C, and 99.8% at 400 °C. The total lacks their reactions with each other, and the oligomers' own channels."]}}, "H2": {"fastest_at_400_°C": "H2 → 2 H", "log10 of a ceiling on the calculated channels' forward rate per second at 200, 300 and 400 °C": {"ωB97M-V": [-39.8, -31.6, -25.8], "PBE0-D3(BJ)": [-38.0, -30.1, -24.5], "r²SCAN-D4": [-39.4, -31.3, -25.6], "ωB97M(2)": [-39.8, -31.6, -25.8], "CCSD(T)": [-40.2, -31.9, -26.1]}}}}, "simulated_growth": {"about": "Simulated every 25 °C. Growth is the metal's atoms a nm² in the last cycle, and counts from 0.15. It's unlimited, as in chemical vapour deposition, if it's over 30 or if a dose of the precursor by itself still deposits over a quarter as much after 200 to 1,900 s of it, on the shared steps, which lack any traps or routes that this cycle's add. That deposit may then still be changing, by tenfold or more. What one reactant deposits otherwise is named at about that share, and etching is a net loss of the metal. Such rates assume an endless supply of gas. Self-limited growth needn't be saturated, since the cycle may clear the residues that stop a reactant by itself. A window is where growth is self-limited, the metal's share of the deposit is within 9 at.% of the film's, the precursor doesn't go on depositing with its residues, and no foreign solid is named. One is named only if it's favoured at the end of every dose (in unlimited growth, of the precursor's), among the elements and the incomplete set of compounds, nearly all binary, that were calculated. The face also has to hold over one atom a nm² of each of its foreign elements, even if only in whole ligands, so a solid may be favoured within a window too. Of several, the one that gains most for each of its atoms is named, though another may be more stable. All four functionals put every checked deposition from a halide, a carbonyl or RuO4 too far uphill, by about half of its enthalpy's mean size, so a lack of growth, or etching, may be false even where they agree.", "doubt": "The precursor's carbon has no sink in the model's main runs, so any that stays shuts the face, and limits the growth by assumption. A lack of deposition by the precursor alone, or a window's upper end, is therefore no sign that it's stable. In the other limit, if its carbon can also become graphite with no barrier, which may be too easy, the precursor alone first goes on depositing at 550 °C in rev-vdW-DF2. Only bare C atoms and chains become graphite, so any other fragments can jam the face, and delay that by over 100 K. Near or below the simulated amounts of Cl*, DFT's layers rebuild the face or react, so their saturation is unsure, and a real face may go on reacting.", "rev-vdW-DF2": {"outcomes": {"50 to 450 °C": "no growth of Al3Ta, with solid TaC favoured", "475 to 525 °C": "etching, with solid TaC favoured", "550 to 650 °C": "etching, with solid TaC favoured; a dose converts or removes nearly all of the main solid within reach, so the amounts may depend on that assumed depth"}, "°C": [100, 150, 200, 250, 300, 350, 400], "Ta in a cycle": [0, 0, 0, 0, 0, 0, 0], "Al in a cycle": [0, 0, 0, -0.15, -0.076, 0, -0.0078], "Ta from the precursor alone, with no sink for its carbon": [0, 0, 0, 0, 0, 0, 0], "Ta from the precursor alone, if its residues can form solids, and its carbon graphite, with no barrier": [0, 0, 0, 0, 0, 0, 0], "still_changing_in_the_last_cycle": "325 °C", "where_the_film_loses_almost_only_Al,_which_can't_last": "225 to 300 °C", "C left in broken ligands by its first dose": [0.007, 0.0086, 0.0077, 0.019, 0.21, 1.6, 4.2], "at_400_°C_where_the_cycles_give_no_growth": {"left_on_each_nm2": {"Cl*": 4.4, "Ta(cyclo[CCHCHCHCH])*": 2.6, "Ta(Cp)*": 0.26}}}, "r²SCAN+rVV10": {"outcomes": {"50 to 575 °C": "no growth of Al3Ta, with solid TaC favoured", "600 to 625 °C": "etching, with solid TaC favoured", "650 °C": "etching, with solid TaC favoured; a dose converts or removes nearly all of the main solid within reach, so the amounts may depend on that assumed depth"}, "°C": [100, 150, 200, 250, 300, 350, 400], "Ta in a cycle": [0, 0, 0, 0, 0, 0, 0], "Al in a cycle": [0, 0, 0, 0, -0.011, -0.05, -0.13], "Ta from the precursor alone, with no sink for its carbon": [0, 0, 0, 0, 0, 0, 0], "Ta from the precursor alone, if its residues can form solids, and its carbon graphite, with no barrier": [0, 0, 0, 0, 0, 0, 0], "still_changing_in_the_last_cycle": "400 and 450 °C", "where_the_film_loses_almost_only_Al,_which_can't_last": "300 to 375 and 425 °C", "C left in broken ligands by its first dose": [0, 0, 0, 0, 0.0079, 0.048, 0.46], "at_400_°C_where_the_cycles_give_no_growth": {"left_on_each_nm2": {"Ta(cyclo[CCHCHCHCH])*": 1.6, "Cl*": 1.5, "Ta(Cp)*": 1.3}, "most_limiting_step": "The face is still slowly filling with C, of which the doses remove less than they bring."}}, "optB88-vdW": {"outcomes": {"50 to 450 °C": "no growth of Al3Ta, with solid TaC favoured", "475 to 525 °C": "etching, with solid TaC favoured", "550 to 600 °C": "etching, with solid TaC favoured; a dose converts or removes nearly all of the main solid within reach, so the amounts may depend on that assumed depth", "625 to 650 °C": "etching, with solid C favoured; a dose converts or removes nearly all of the main solid within reach, so the amounts may depend on that assumed depth"}, "°C": [100, 150, 200, 250, 300, 350, 400], "Ta in a cycle": [0, 0, 0, 0, 0, 0, -0.0088], "Al in a cycle": [0, 0, -0.022, -0.019, -0.017, 0, -0.026], "Ta from the precursor alone, with no sink for its carbon": [0, 0, 0, 0, 0, 0, 0], "Ta from the precursor alone, if its residues can form solids, and its carbon graphite, with no barrier": [0, 0, 0, 0, 0, 0, 0], "still_changing_in_the_last_cycle": "300 °C", "where_the_film_loses_almost_only_Al,_which_can't_last": "200 to 275 °C", "C left in broken ligands by its first dose": [0.039, 0.04, 0.023, 0.024, 0.18, 1.6, 4.3], "at_400_°C_where_the_cycles_give_no_growth": {"left_on_each_nm2": {"Cl*": 7.7, "Ta(cyclo[CCHCHCHCH])*": 2.5, "CCC*": 0.28, "Ta(Cp)*": 0.24}}}, "RPBE": {"outcomes": {"50 to 400 °C": "no growth of Al3Ta", "425 to 475 °C": "etching", "500 to 650 °C": "etching; a dose converts or removes nearly all of the main solid within reach, so the amounts may depend on that assumed depth"}, "°C": [100, 150, 200, 250, 300, 350, 400], "Ta in a cycle": [0, 0, 0, 0, 0, -0.008, -0.11], "Al in a cycle": [0, 0, -0.06, -0.01, -0.01, -0.024, -0.32], "Ta from the precursor alone, with no sink for its carbon": [0, 0, 0, 0, 0, 0, 0], "Ta from the precursor alone, if its residues can form solids, and its carbon graphite, with no barrier": [0, 0, 0, 0, 0, 0, 0], "still_changing_in_the_last_cycle": "225 and 300 °C", "where_the_film_loses_almost_only_Al,_which_can't_last": "175 to 200 and 250 to 275 °C", "C left in broken ligands by its first dose": [0, 0, 0, 0, 0, 0, 0], "at_400_°C_where_the_cycles_give_no_growth": {"left_on_each_nm2": {"Cl*": 3.7}}}, "rev-vdW-DF2, if every adsorbate crowds every other": {"50 to 600 °C": "no growth of Al3Ta, with solid TaC favoured", "625 °C": "etching, with solid TaC favoured", "650 °C": "etching, with solid TaC favoured; a dose converts or removes nearly all of the main solid within reach, so the amounts may depend on that assumed depth"}, "rev-vdW-DF2, if a metal atom can join or leave the film with one halogen, as at a kink": {"50 to 325 °C": "no growth of Al3Ta, with solid TaC favoured", "350 to 400 °C": "etching, with solid TaC favoured", "425 °C": "etching, with solid TaC favoured; a dose converts or removes nearly all of the main solid within reach, so the amounts may depend on that assumed depth", "450 to 650 °C": "etching, with solid C favoured; a dose converts or removes nearly all of the main solid within reach, so the amounts may depend on that assumed depth"}}, "one_simulated_cycle": {"about": "Cycle 100 of rev-vdW-DF2's simulation at 400 °C, on each nm². Only the largest amounts are given.", "doses": [{"dose": "TaCp(CO)4", "gases_given_off_less_taken_up": {"HCl(g)": 0.084, "AlCl3(g)": 0.0078}, "left_after_its_purge": {"Cl*": 4.3, "Ta(cyclo[CCHCHCHCH])*": 2.7, "Ta(Cp)*": 0.17}, "change_in_solids": {}}, {"dose": "AlCl3", "gases_given_off_less_taken_up": {"AlCl3(g)": -0.27, "AlCl(g)": 0.16, "AlHCl2(g)": 0.14, "HCl(g)": 0.034, "[AlCl3]2(g)": -0.012}, "left_after_its_purge": {"Cl*": 4.7, "Ta(cyclo[CCHCHCHCH])*": 2.9}, "change_in_solids": {}}, {"dose": "H2", "gases_given_off_less_taken_up": {"HCl(g)": 0.29, "H2(g)": -0.28}, "left_after_its_purge": {"Cl*": 4.4, "Ta(cyclo[CCHCHCHCH])*": 2.6, "Ta(Cp)*": 0.26}, "change_in_solids": {}}]}, "simulated_window_up_to_400_°C": {"rev-vdW-DF2": "none", "r²SCAN+rVV10": "none", "optB88-vdW": "none", "RPBE": "none", "agreement": "No functional has one.", "rev-vdW-DF2, if every adsorbate crowds every other": "none", "rev-vdW-DF2, if a metal atom can join or leave the film with one halogen, as at a kink": "none"}}